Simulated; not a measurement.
{"formula": "Y4Pt3Cu", "space_group": "Pm", "property": "relaxed structure and formation energy", "method": {"name": "r²SCAN", "program": "our DFT code", "known_error": "On alloys and other crystals with few anions or none in our tests, it missed measured formation enthalpies by 0.05 eV per atom and volumes by 1.5% on average. Its competing phases and elements may have used one too. Put on one zero, their energies agreed within 0.13 meV per atom in nine of ten, but about one magnetic run in fifty ended in another state."}, "notes": ["A learned potential took the relaxation's first steps, and DFT finished it. No distortion of lower symmetry was looked for, except any that an order of spins or orbitals brings, so the crystal may be unstable against one.", "The values with spin–orbit coupling rest on a further run, with no atom moved. All the others leave it out. In our tests on six compounds, our DFT code and VASP differed by 0.01 eV per atom on average in the coupling's effect on the formation energy.", "The hull is built from a list of measured and predicted phases of these elements, in the same method. Most of those were relaxed by a learned potential and then loosely by DFT, which in a few left the potential's cell as it was.", "In our tests the cohesive energies of 22 transition metals missed by 0.4 eV per atom on average, and a compound carries its elements' errors in proportion.", "The states at the Fermi level are averaged over about 0.1 eV.", "A label such as Y1 counts that element's sites, in the structure's order.", "The formation energy is relative to hcp Y (ferromagnetic in r²SCAN, unlike the real metal; the moments lower that metal by about 40 meV per Y atom), fcc Pt and fcc Cu.", "Our list of phases has no other structure of this formula, so none was compared."], "structure": {"cell": {"a": 5.54, "b": 4.479, "c": 7.09, "beta": 90.33}, "sites": [["Y", "1a", 0, 0, 0], ["Y", "1a", 0.225, 0, 0.4887], ["Y", "1b", 0.502, 0.5, 0.8615], ["Y", "1b", 0.7154, 0.5, 0.359], ["Pt", "1a", 0.514, 0, 0.1306], ["Pt", "1a", 0.7315, 0, 0.644], ["Pt", "1b", 0.2007, 0.5, 0.2214], ["Cu", "1b", 0.9941, 0.5, 0.7122]], "relaxed_in": "r²SCAN", "before_relaxation": {"source": "a calculated one, made by putting other elements into a structure from the Materials Project or the Crystallography Open Database and relaxing it with the learned potential PET-OMat", "space_group": "Pm", "cell": {"a": 5.572, "b": 4.479, "c": 7.145, "beta": 90.46}, "sites": [["Y", "1a", 0, 0, 0], ["Y", "1a", 0.2294, 0, 0.4894], ["Y", "1b", 0.5015, 0.5, 0.859], ["Y", "1b", 0.7204, 0.5, 0.3555], ["Pt", "1a", 0.5146, 0, 0.1295], ["Pt", "1a", 0.7328, 0, 0.6423], ["Pt", "1b", 0.2046, 0.5, 0.221], ["Cu", "1b", 0.9969, 0.5, 0.7098]]}}, "values": {"formation_energy_eV_per_atom": -1.098, "energy_above_hull_meV_per_atom": 0, "cohesive_energy_eV_per_atom": 5.78, "band_gap_eV": 0.0, "states_at_fermi_level_per_eV_per_atom": 0.61, "unenhanced_sommerfeld_coefficient_mJ_per_K2_per_mol_of_atoms": 1.43, "density_g_per_cm3": 9.48, "volume_Å3_per_atom": 21.99, "magnetic_order": "none", "formation_energy_with_spin_orbit_eV_per_atom": -1.079, "band_gap_with_spin_orbit_eV": 0.0, "states_at_fermi_level_with_spin_orbit_per_eV_per_atom": 0.57, "dimensions_of_bonding": 3, "is_polar": true, "nearest_neighbours_Å": {"Pt–Cu": 2.71, "Y–Pt": 2.85, "Y–Cu": 2.93}, "neighbours": {"Y1": "5 Pt at 2.85 to 2.99 Å, 2 Cu at 3.03 Å and 8 Y at 3.68 to 3.84 Å", "Y2": "5 Pt (2 at 2.94, 1 at 2.95 and 2 at 3.01 Å), 2 Cu at 3.03 Å and 8 Y at 3.64 to 3.84 Å", "Y3": "2 Cu at 2.93 and 3.00 Å, 5 Pt (2 at 2.94, 2 at 3.01 and 1 at 3.06 Å) and 8 Y at 3.68 to 3.78 Å", "Y4": "6 Pt at 2.87 to 3.02 Å, 1 Cu at 2.93 Å and 8 Y at 3.64 to 3.76 Å", "Pt1 and Pt3": "7 Y at 2.85 to 3.06 Å and 2 Pt at 2.91 Å", "Pt2": "2 Cu at 2.71 Å and 7 Y at 2.92 to 3.02 Å", "Cu": "2 Pt at 2.71 Å and 7 Y (2 at 2.93, 1 at 3.00 and 4 at 3.03 Å)"}, "lowest_mixture_of_other_formulas": [{"formula": "YPt", "space_group": "Pnma", "share_of_atoms": 0.5, "formation_energy_eV_per_atom": -1.351, "structure_is_from": "the Materials Project"}, {"formula": "Y2PtCu", "space_group": "P2_1/m", "share_of_atoms": 0.5, "formation_energy_eV_per_atom": -0.838, "structure_is_from": "Alexandria"}], "energy_above_that_mixture_meV_per_atom": -4}, "notes_on_the_results": {"notes": ["The relaxed crystal is itself among the listed phases, one built by analogy with a form of Tb₄Pt₃Cu.", "No lower state came from starting with parallel or opposed spins."]}, "run_times": {"relaxation_and_ground_state": ["The learned potential PET-MAD, first guess at the structure, which DFT may not use (8 atoms): 16 s on 4 vCPUs (AMD EPYC).", "Our DFT code, r²SCAN single point, 12 runs (8 atoms): from 20 s (48 k-points, spin-polarised) to 43 s (180 k-points, spin-polarised, light settings) on 4 vCPUs (AMD EPYC), summing to 6.9 min.", "Our DFT code, r²SCAN single point (8 atoms, 480 k-points): 20 s on 16 vCPUs (AMD EPYC).", "Our DFT code, r²SCAN relaxation (8 atoms, 240 k-points, 5 steps): 22 s on 16 vCPUs (AMD EPYC).", "Our DFT code, r²SCAN single point with band energies (8 atoms, 240 k-points, bands at 366 k-points): 23 s on 16 vCPUs (AMD EPYC).", "Our DFT code, r²SCAN single point with density of states (8 atoms, 96 k-points, 768-point k-mesh for the density of states): 14 s on 16 vCPUs (AMD EPYC).", "Our DFT code, r²SCAN+SOC single point with density of states (8 atoms, 96 k-points, 768-point k-mesh for the density of states): 50 s on 16 vCPUs (AMD EPYC).", "Together these used 63 vCPU-minutes."]}}